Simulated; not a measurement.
{"formula": "CuGa5", "space_group": "I4/mcm", "property": "optical response and colour of a metal", "method": {"name": "r²SCAN", "program": "dft", "known_error": "In our tests on 21 metals, its reflectance near 633 nm missed the measured one by 4 percentage points in the median, but by 19 to 28 in copper, TiN and AuAl₂, and in an earlier test by 38 in VN."}, "notes": ["The spectrum is that of independent particles, without local fields or spin–orbit coupling. The free electrons' damping isn't calculated, but taken as 0.1 eV. The transitions between bands are smeared by 0.1 eV, and their lifetimes, which would smooth peaks and dips, are left out.", "A reflectance is a flat surface's at normal incidence, and the colour is that of its mirror reflection in daylight. They and ε are means over polarisations. The film is free-standing and has that mean ε, and the sunlight is AM1.5G. The sphere is far smaller than the wavelength, and a value for a range is a mean over photon energy.", "The lowest plasmon is taken as the first energy at which ε₁ rises through zero with an ε₂ under 2, or under 5 if that zero is sharp. The strongest peak of energy loss can lie far higher. Over 8 eV ε₁ often grazes zero, so the plasmon can be many eV wide, and another zero could have counted. Its energy hasn't been tested against measurement."], "structure": {"cell": {"a": 6.332, "c": 9.942}, "sites": [["Cu", "4a", 0, 0, 0.25], ["Ga", "4c", 0, 0, 0], ["Ga", "16l", 0.1492, 0.6492, 0.1396]], "relaxed_in": "r²SCAN", "starting_structure": "a calculated one from the Alexandria database"}, "values": {"unscreened_plasma_energy_of_free_electrons_eV": 6.68, "least_unscreened_plasma_energy_over_polarisations_eV": 5.88, "polarisation_of_plasmon_and_onset": "along c", "lowest_plasmon_eV": 14.39, "interband_onset_eV": null, "reflectance_percent": {"450 nm": 84, "550 nm": 84, "633 nm": 83, "650 nm": 83}, "permittivity_at_633_nm": {"ε1": -43, "ε2": 39}, "interband_ε2": {"0.5 eV": 167, "0.75 eV": 118, "1 eV": 101, "1.25 eV": 76, "1.5 eV": 66, "2 eV": 36, "3 eV": 11, "5 eV": 3.4}, "plasmonic_quality_−ε1/ε2_at_633_nm": 1.1, "colour_CIELAB": {"L*": 93, "a*": 0, "b*": 0, "C*": 1}, "sunlight_absorbed_by_an_opaque_piece_percent": 17, "daylight_through_a_10_nm_film_percent": 8, "width_of_hyperbolic_range_eV": 0.0, "absorption_of_a_small_sphere_in_water_um2_per_um3": {"400 to 700 nm": 4.6, "700 to 1350 nm": 1.5}, "mean_interband_ε2_from_800_to_2500_nm": 100}, "ground_state": {"method": "r²SCAN", "program": "dft", "energy_above_hull_meV_per_atom": 75, "magnetic_order": "none"}, "notes_on_the_results": {"notes": ["The free electrons' plasma energy is 6.68 eV (5.9 across c and 8.0 along c). The plasmon is given for light polarised along c, where the crystal conducts best. With the transitions between bands, the lowest plasmon lies at 14.39 eV, where that polarisation's ε₁ rises through zero and ε₂, with the free electrons' part, is 0.21.", "For light polarised along c, the ε₂ of the transitions between bands is already over 1 at 0.3 eV, the lowest energy that is looked at, so no onset is given. A clear window, in which it stays under 1 just above the plasmon, is looked for only where the plasmon lies under 5 eV.", "At 633 nm, depending on the polarisation, it reflects 81% across c and 88% along c, a contrast of 7 points.", "The absorption of a small sphere of it in water has no strong, clear peak between 0.5 and 5 eV, but rises to 59 μm² per μm³ by 5 eV. The sphere's plasmon needs ε₁ near −3.5 and a small ε₂."]}, "run_times": {"this_property": ["r²SCAN single point with independent-particle optics (12 atoms, 7×7×7 k-mesh, 147 bands, k·p interpolation between the k-points): 1.9 min on 4 vCPUs (AMD EPYC)."]}}